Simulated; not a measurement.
{"formula": "C13H10INO4", "space_group": "P-1", "property": "Bader charges", "method": {"name": "r²SCAN+rVV10, with Bader's analysis of the density", "program": "our DFT code", "known_error": "In our tests on over 100 crystals, our DFT code's and VASP's mean charges of an element differed by 0.01 e in the median, and by about 0.3 e at most, in perchlorates, where our DFT code's match a calculation with all the electrons."}, "notes": ["Sites are numbered by element in the order of the structure's list, and are given only where an element's atoms differ by 0.05 e or more.", "A Bader charge is not an oxidation state: in a salt it's usually smaller, and in an alloy it also counts how the atoms share the space.", "Our own script averages the atoms' charges, and gives any maximum of the density on a bond between two like atoms of a non-metal or metalloid to those atoms.", "The values leave out spin–orbit coupling.", "The remaining notes are on the crystal's structure and ground state.", "In a crystal of molecules, the gap in r²SCAN+rVV10 was typically 35 to 45% narrower than by G₀W₀ in our tests."], "values": {"mean_charges_e": {"C": 0.38, "H": 0.09, "O": -1.19, "N": -1.27, "I": 0.19}, "charges_of_unlike_sites_e": {"C1": 1.21, "C2": 0.01, "C3": 0.02, "C4": 0.41, "C5": 0.49, "C6": 0.0, "C7": -0.01, "C8": -0.03, "C9": 0.01, "C10": -0.23, "C11": 1.59, "C12": 1.54, "C13": -0.03, "O1": -1.13, "O2": -1.24, "O3": -1.18, "O4": -1.23}, "mean_basin_volumes_Å3": {"C": 8.9, "H": 6.3, "O": 16.8, "N": 15.2, "I": 43.1}}, "structure": {"cell": {"a": 7.525, "b": 7.755, "c": 11.039, "alpha": 85.59, "beta": 81.68, "gamma": 73.69}, "sites": [["C", "2i", 0.0207, 0.4498, 0.2748], ["C", "2i", 0.0617, 0.9322, 0.2438], ["C", "2i", 0.0569, 0.7684, 0.0664], ["C", "2i", 0.1177, 0.5967, 0.8706], ["C", "2i", 0.1286, 0.9911, 0.7527], ["C", "2i", 0.1367, 0.1534, 0.9282], ["C", "2i", 0.1526, 0.4626, 0.3578], ["C", "2i", 0.1539, 0.812, 0.1541], ["C", "2i", 0.1654, 0.6492, 0.9727], ["C", "2i", 0.2283, 0.0335, 0.8378], ["C", "2i", 0.2595, 0.913, 0.5494], ["C", "2i", 0.2604, 0.484, 0.7832], ["C", "2i", 0.3911, 0.7599, 0.4815], ["H", "2i", 0.1034, 0.5926, 0.4005], ["H", "2i", 0.1344, 0.9714, 0.3103], ["H", "2i", 0.1605, 0.3565, 0.4298], ["H", "2i", 0.2123, 0.186, 0.9953], ["H", "2i", 0.2913, 0.447, 0.3074], ["H", "2i", 0.3031, 0.752, 0.1501], ["H", "2i", 0.3126, 0.5955, 0.9827], ["H", "2i", 0.3676, 0.6323, 0.5176], ["H", "2i", 0.3835, 0.7768, 0.3837], ["H", "2i", 0.4675, 0.2415, 0.5041], ["O", "2i", 0.1627, 0.4589, 0.6906], ["O", "2i", 0.1973, 0.064, 0.5102], ["O", "2i", 0.221, 0.8607, 0.6696], ["O", "2i", 0.4264, 0.421, 0.7793], ["N", "2i", 0.0542, 0.3661, 0.1738], ["I", "2i", 0.4864, 0.0971, 0.1707]], "relaxed_in": "r²SCAN+rVV10", "starting_structure": "a measured one from the Crystallography Open Database"}, "ground_state": {"method": "r²SCAN+rVV10", "program": "our DFT code", "energy_above_hull_meV_per_atom": 271, "magnetic_order": "none"}, "run_times": {"this_property": ["Our DFT code, r²SCAN+rVV10 single point with Bader charges (58 atoms, 75 k-points): 25 s on 16 vCPUs (AMD EPYC)."]}}